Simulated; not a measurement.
{"formula": "Ba2MgIr2Ga", "space_group": "Ibam", "property": "optical response and colour of a metal", "method": {"name": "r²SCAN", "program": "dft", "known_error": "In our tests on 21 metals, its reflectance near 633 nm missed the measured one by 4 percentage points in the median, but by 19 to 28 in copper, TiN and AuAl₂, and in an earlier test by 38 in VN."}, "notes": ["The spectrum is that of independent particles, without local fields or spin–orbit coupling. The free electrons' damping isn't calculated, but taken as 0.1 eV. The transitions between bands are smeared by 0.1 eV, and their lifetimes, which would smooth peaks and dips, are left out.", "A reflectance is a flat surface's at normal incidence, and the colour is that of its mirror reflection in daylight. They and ε are means over polarisations. The film is free-standing and has that mean ε, and the sunlight is AM1.5G. The sphere is far smaller than the wavelength, and a value for a range is a mean over photon energy.", "The lowest plasmon is taken as the first energy at which ε₁ rises through zero with an ε₂ under 2, or under 5 if that zero is sharp. The strongest peak of energy loss can lie far higher. Over 8 eV ε₁ often grazes zero, so the plasmon can be many eV wide, and another zero could have counted. Its energy hasn't been tested against measurement."], "values": {"unscreened_plasma_energy_of_free_electrons_eV": 2.9, "least_unscreened_plasma_energy_over_polarisations_eV": 1.51, "polarisation_of_plasmon_and_onset": "along c", "lowest_plasmon_eV": 10.49, "interband_onset_eV": null, "reflectance_percent": {"450 nm": 55, "550 nm": 52, "633 nm": 53, "650 nm": 54}, "permittivity_at_633_nm": {"ε1": 2.5, "ε2": 19}, "interband_ε2": {"0.5 eV": 48, "0.75 eV": 24, "1 eV": 21, "1.25 eV": 20, "1.5 eV": 21, "2 eV": 19, "3 eV": 14, "5 eV": 3.4}, "colour_CIELAB": {"L*": 77, "a*": 2, "b*": -3, "C*": 3}, "sunlight_absorbed_by_an_opaque_piece_percent": 45, "daylight_through_a_10_nm_film_percent": 24, "width_of_hyperbolic_range_eV": 0.0, "absorption_of_a_small_sphere_in_water_um2_per_um3": {"400 to 700 nm": 15, "700 to 1350 nm": 5.3}, "mean_interband_ε2_from_800_to_2500_nm": 24}, "structure": {"cell": {"a": 6.121, "b": 15.912, "c": 6.226}, "sites": [["Ba", "8j", 0.2478, 0.3318, 0], ["Mg", "4a", 0, 0, 0.25], ["Ir", "8j", 0.228, 0.5906, 0], ["Ga", "4b", 0.5, 0, 0.25]], "relaxed_in": "r²SCAN", "starting_structure": "a calculated one from the Alexandria database"}, "ground_state": {"method": "r²SCAN", "program": "dft", "energy_above_hull_meV_per_atom": 66, "magnetic_order": "none"}, "notes_on_the_results": {"notes": ["The free electrons' plasma energy is 2.90 eV (3.0 along a, 1.5 along b and 3.7 along c). The plasmon is given for light polarised along c, where the crystal conducts best. That polarisation's ε₁ first rises through zero at 1.14 eV, but with an ε₂ of 26 that is too damped to count as a plasmon. The lowest zero that is sharp, or has little loss, is the plasmon at 10.49 eV.", "For light polarised along c, the ε₂ of the transitions between bands is already over 1 at 0.3 eV, the lowest energy that is looked at, so no onset is given. A clear window, in which it stays under 1 just above the plasmon, is looked for only where the plasmon lies under 5 eV.", "At 633 nm, by axis, ε is −0.73 + 18i along a, 12 + 23i along b and −4.2 + 16i along c. Depending on the polarisation, it reflects 53% along a, 51% along b and 56% along c, a contrast of 5 points.", "The absorption of a small sphere of it in water has no strong, clear peak between 0.5 and 5 eV, but rises to 136 μm² per μm³ by 5 eV. The sphere's plasmon needs ε₁ near −3.5 and a small ε₂.", "From 1.24 eV to 2.81 eV, ε₁ is negative for one polarisation and positive for another, and that is the widest of several such stretches. But to count as hyperbolic it has to be larger in size than ε₂ in both, and no such range is 0.05 eV wide. Within that stretch it comes nearest at 1.88 eV, where ε is −0.50 + 20i along a, 14 + 21i along b and −5.1 + 18i along c."]}, "run_times": {"this_property": ["r²SCAN single point with independent-particle optics (12 atoms, 200 k-points, 100-point k-mesh for the optics, 202 bands, k·p interpolation between the k-points): 2.3 min on 4 vCPUs (Intel Xeon)."]}}